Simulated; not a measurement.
{"formula": "HfPdAu2", "space_group": "Pmmn", "property": "optical response and colour of a metal", "method": {"name": "r²SCAN", "program": "dft", "known_error": "In our tests on 21 metals, its reflectance near 633 nm missed the measured one by 4 percentage points in the median, but by 19 to 28 in copper, TiN and AuAl₂, and in an earlier test by 38 in VN."}, "notes": ["The spectrum is that of independent particles, without local fields or spin–orbit coupling. The free electrons' damping isn't calculated, but taken as 0.1 eV. The transitions between bands are smeared by 0.1 eV, and their lifetimes, which would smooth peaks and dips, are left out.", "A reflectance is a flat surface's at normal incidence, and the colour is that of its mirror reflection in daylight. They and ε are means over polarisations. The film is free-standing and has that mean ε, and the sunlight is AM1.5G. The sphere is far smaller than the wavelength, and a value for a range is a mean over photon energy.", "r²SCAN puts the filled d bands of Au too high, so any transitions from them begin too low, in a true metal by some tenths of an eV.", "The lowest plasmon is taken as the first energy at which ε₁ rises through zero with an ε₂ under 2, or under 5 if that zero is sharp. The strongest peak of energy loss can lie far higher. Over 8 eV ε₁ often grazes zero, so the plasmon can be many eV wide, and another zero could have counted. Its energy hasn't been tested against measurement."], "values": {"unscreened_plasma_energy_of_free_electrons_eV": 4.54, "least_unscreened_plasma_energy_over_polarisations_eV": 3.52, "polarisation_of_plasmon_and_onset": "along b", "lowest_plasmon_eV": 11.11, "interband_onset_eV": null, "reflectance_percent": {"450 nm": 47, "550 nm": 45, "633 nm": 46, "650 nm": 46}, "permittivity_at_633_nm": {"ε1": 4.3, "ε2": 12}, "interband_ε2": {"0.5 eV": 59, "0.75 eV": 23, "1 eV": 21, "1.25 eV": 21, "1.5 eV": 16, "2 eV": 12, "3 eV": 17, "5 eV": 12}, "colour_CIELAB": {"L*": 73, "a*": 2, "b*": -1, "C*": 3}, "sunlight_absorbed_by_an_opaque_piece_percent": 47, "daylight_through_a_10_nm_film_percent": 34, "width_of_hyperbolic_range_eV": 0.0, "absorption_of_a_small_sphere_in_water_um2_per_um3": {"400 to 700 nm": 13, "700 to 1350 nm": 7.0}, "mean_interband_ε2_from_800_to_2500_nm": 24}, "structure": {"origin_choice": 2, "cell": {"a": 4.803, "b": 5.705, "c": 5.027}, "sites": [["Hf", "2a", 0.25, 0.25, 0.1475], ["Pd", "2b", 0.25, 0.75, 0.1489], ["Au", "4e", 0.25, 0.5029, 0.6584]], "relaxed_in": "r²SCAN", "starting_structure": "a calculated one from the Open Quantum Materials Database"}, "ground_state": {"method": "r²SCAN", "program": "dft", "energy_above_hull_meV_per_atom": 0, "magnetic_order": "none"}, "notes_on_the_results": {"notes": ["The free electrons' plasma energy is 4.54 eV (4.4 along a, 5.5 along b and 3.5 along c). The plasmon is given for light polarised along b, where the crystal conducts best. That polarisation's ε₁ first rises through zero at 2.49 eV, but with an ε₂ of 10 that is too damped to count as a plasmon. The lowest zero that is sharp, or has little loss, is the plasmon at 11.11 eV.", "Up to 8 eV, the mean ε₂ of the transitions between bands has local peaks of 18 at 2.9 eV and 15 at 4.7 eV. For light polarised along b, the ε₂ of the transitions between bands is already over 1 at 0.3 eV, the lowest energy that is looked at, so no onset is given. A clear window, in which it stays under 1 just above the plasmon, is looked for only where the plasmon lies under 5 eV.", "At 633 nm, by axis, ε is 5.4 + 9.1i along a, −7.6 + 15i along b and 15 + 12i along c. Depending on the polarisation, it reflects 34% along a, 61% along b and 42% along c, a contrast of 27 points.", "The absorption of a small sphere of it in water has no strong, clear peak between 0.5 and 5 eV, but rises to 47 μm² per μm³ by 5 eV. The sphere's plasmon needs ε₁ near −3.5 and a small ε₂.", "From 0.77 eV to 2.48 eV, ε₁ is negative for one polarisation and positive for another, and that is the widest of several such stretches. But to count as hyperbolic it has to be larger in size than ε₂ in both, and no such range is 0.05 eV wide. Within that stretch it comes nearest at 1.72 eV, where ε is 1.5 + 11i along a, −12 + 18i along b and 10 + 9.0i along c."]}, "run_times": {"this_property": ["r²SCAN single point with independent-particle optics (8 atoms, 480 k-points, 240-point k-mesh for the optics, 146 bands, k·p interpolation between the k-points): 2.2 min on 4 vCPUs (AMD EPYC)."]}}